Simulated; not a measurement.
{"formula": "FeRh5Zn4", "space_group": "P4/mmm", "property": "plasma frequency and Fermi velocity", "method": {"name": "r²SCAN", "program": "The DFT code and BoltzTraP2 26.3.1", "known_error": "In our tests on 28 metals, its plasma frequencies missed the measured ones by 13% in the median and were mostly too high, most of all in the magnets Fe and FeSn, at 1.7 and 2.6 times the measured."}, "notes": ["BoltzTraP2 interpolated the bands from 952 irreducible k-points. The sums over the Fermi surface are at 300 K, without spin–orbit coupling. The plasma frequency is Drude's, unscreened. All electrons are taken to have one mean free path λ, which isn't calculated. Correlations that make electrons heavier are left out.", "These are the figures of the magnetic order that is given, and can change much with that order.", "The remaining notes are on the crystal's structure and ground state.", "r²SCAN puts the magnetic metals Cr, Fe and Co too low in energy beside many of their compounds, so one that has been made can seem unstable, most of all where that element is among its competing phases.", "r²SCAN can give a metal moments that are too large, or that the real one lacks, and can choose the wrong order."], "structure": {"cell": {"a": 2.994, "c": 14.848}, "sites": [["Fe", "1a", 0, 0, 0], ["Rh", "1d", 0.5, 0.5, 0.5], ["Rh", "2h", 0.5, 0.5, 0.0979], ["Rh", "2h", 0.5, 0.5, 0.2992], ["Zn", "2g", 0, 0, 0.2007], ["Zn", "2g", 0, 0, 0.4]], "relaxed_in": "r²SCAN", "starting_structure": "a calculated one from the Alexandria database"}, "values": {"plasma_frequency_eV": 5.85, "rms_fermi_velocity_1e5_m_per_s": 7.03, "resistivity_times_mean_free_path_1e-16_ohm_m2": 10.5, "lowest_plasma_frequency_eV": 4.34, "highest_plasma_frequency_eV": 6.47, "resistivity_times_mean_free_path_along_best_axis_1e-16_ohm_m2": 8.35, "resistivity_times_mean_free_path_along_worst_axis_1e-16_ohm_m2": 21.3, "spin_polarisation_of_current_percent": 18}, "ground_state": {"method": "r²SCAN", "program": "dft", "energy_above_hull_meV_per_atom": 1, "magnetic_order": "ferromagnetic"}, "notes_on_the_results": {"notes": ["The plasma frequency is 6.47 eV in the ab plane and 4.34 along c, with a root mean square of 5.85.", "The resistivity times λ is 8.35 × 10⁻¹⁶ Ω m² in the ab plane and 21.3 along c, with a harmonic mean of 10.5.", "The mean plasma frequency is 4.49 eV for the majority spin and 3.75 eV for the minority spin, which add in squares. In these sums the two spins have 0.18 and 0.18 states per eV and atom, with root-mean-square velocities of 7.64 and 6.37 × 10⁵ m/s. With one relaxation time, the current's spin polarisation is 18%, in favour of the majority spin."]}, "run_times": {"this_property": ["r²SCAN single point with band energies, 8 runs (10 atoms, 1,152 k-points, spin-polarised): from 23 s (bands at 70 k-points) to 44 s (bands at 476 k-points) on 16 vCPUs (AMD EPYC), summing to 4.3 min.", "BoltzTraP2, band interpolation and Boltzmann transport, 4 runs (10 atoms, 26 bands): from 18 s (70 irreducible k-points) to 26 s (952 irreducible k-points) on 4 vCPUs (AMD EPYC), summing to 87 s.", "Together these used 75 vCPU-minutes."]}}